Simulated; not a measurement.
{"formula": "Li2NiO3", "space_group": "C2/m", "property": "relaxed structure and formation energy", "method": {"name": "r²SCAN+U (U = 2.4 eV on Ni)", "program": "dft", "known_error": "On oxides and halides with a U in our tests, it missed measured formation enthalpies by 0.03 eV per atom and volumes by 1% on average. Its competing phases and elements may have used one too. Put on one zero, their energies agreed within 0.13 meV per atom in nine of ten, but about one magnetic run in fifty ended in another state."}, "notes": ["A learned potential took the relaxation's first steps, and DFT finished it. No distortion of lower symmetry was looked for, except any that an order of spins or orbitals brings, so the crystal may be unstable against one.", "The hull is built from a list of measured and predicted phases of these elements, in the same method. Most of those were relaxed by a learned potential and then loosely by DFT, which in a few left the potential's cell as it was.", "The energies of the metals with a U, and of O₂, F₂ and Cl₂, each have a shift that is fitted to measured formation enthalpies.", "A label such as Li1 counts that element's sites, in the structure's order.", "The formation energy is relative to bcc Li, Ni's fitted energy and O₂'s fitted energy.", "In a compound of low-spin Fe, Co or Ni without moments, the gap in r²SCAN+U can be too wide as well as too narrow."], "structure": {"cell": {"a": 4.838, "b": 8.369, "c": 4.943, "beta": 109.28}, "sites": [["Li", "2a", 0, 0, 0], ["Li", "2d", 0, 0.5, 0.5], ["Li", "4g", 0, 0.3374, 0], ["Ni", "4h", 0, 0.1669, 0.5], ["O", "4i", 0.2185, 0, 0.725], ["O", "8j", 0.2469, 0.1787, 0.2781]], "relaxed_in": "r²SCAN+U (U = 2.4 eV on Ni)", "before_relaxation": {"source": "a calculated one from the Materials Project", "space_group": "C2/m", "cell": {"a": 4.834, "b": 8.366, "c": 4.929, "beta": 109.33}, "sites": [["Li", "2a", 0, 0, 0], ["Li", "2d", 0, 0.5, 0.5], ["Li", "4g", 0, 0.3373, 0], ["Ni", "4h", 0, 0.1668, 0.5], ["O", "4i", 0.2198, 0, 0.7257], ["O", "8j", 0.2471, 0.1782, 0.2772]]}}, "values": {"formation_energy_eV_per_atom": -1.604, "energy_above_hull_meV_per_atom": 0, "band_gap_eV": 1.65, "gap_is_direct": false, "least_direct_gap_eV": 1.93, "density_g_per_cm3": 4.24, "volume_Å3_per_atom": 7.87, "magnetic_order": "none", "dimensions_of_bonding": 3, "is_polar": false, "nearest_neighbours_Å": {"Ni–O": 1.87, "Li–O": 1.98}, "neighbours": {"Li1": "6 O (2 at 1.98 and 4 at 2.11 Å) [LiO₆ octahedron, angles 82 to 98°]", "Li2": "6 O (4 at 2.01 and 2 at 2.02 Å) [LiO₆ octahedron, angles 84 to 96°]", "Li3": "6 O (2 at 2.00, 2 at 2.08 and 2 at 2.13 Å) [LiO₆ octahedron, angles 82 to 98°]", "Ni": "6 O (4 at 1.87 and 2 at 1.88 Å) [NiO₆ octahedron, angles 83 to 92°]", "O1": "2 Ni at 1.88 Å and 4 Li (1 at 1.98, 1 at 2.02 and 2 at 2.08 Å)", "O2": "2 Ni at 1.87 Å and 4 Li at 2.00 to 2.13 Å"}, "shortest_distances_of_other_pairs_Å": {"Li–Li": 2.72, "Li–Ni": 2.79, "Ni–Ni": 2.79}, "lowest_mixture_of_other_formulas": [{"formula": "Li7Ni5O12", "space_group": "C2", "share_of_atoms": 0.8, "formation_energy_eV_per_atom": -1.551, "structure_is_from": "the Materials Project"}, {"formula": "Li2O2", "space_group": "P6_3/mmc", "share_of_atoms": 0.2, "formation_energy_eV_per_atom": -1.602, "structure_is_from": "the Materials Project"}], "energy_above_that_mixture_meV_per_atom": -43}, "notes_on_the_results": {"notes": ["Through their 6 O, Li1 and Li3 each share edges with 8 Li and 4 Ni, and corners with 2 Li (Li–O–Li 170 to 171°) and 4 Ni. Through its 6 O, Li2 shares edges with 6 Li and 6 Ni, and corners with 6 Li (Li–O–Li 170 to 171°). Through its 6 O, Ni shares edges with 9 Li and 3 Ni, and corners with 6 Li.", "Another structure of this formula, one from the Materials Project in space group C2/c, is level with the crystal, and has nearly the same volume.", "The relaxed crystal is itself among the listed phases, one from the Materials Project, and the Materials Project or the COD lists a sample in its space group.", "No moments survive from a start with parallel spins.", "Occupations of the d shells' natural orbitals, out of 1 for each spin, with U = 2.4 eV on Ni: Ni, 1.00 × 3, 0.53 × 2 in both spins.", "The band gap is indirect, from a point near k = (0.25, 1, −0.25) to a point near k = (0.15, 1, 0.38). The least direct gap lies at a point near k = (0.29, 1, −0.35). Here k is in the reciprocal axes of the conventional cell."]}, "run_times": {"relaxation_and_ground_state": ["r²SCAN+U single point, 3 runs (12 atoms): from 12 s (448 k-points) to 22 s (96 k-points, spin-polarised) on 4 vCPUs (AMD EPYC), summing to 50 s.", "r²SCAN+U relaxation (12 atoms, 96 k-points, 6 steps): 15 s on 4 vCPUs (AMD EPYC).", "r²SCAN+U single point with band energies, 2 runs (12 atoms, 448 k-points): 8 s (bands at 48 k-points) and 10 s (bands at 187 k-points) on 16 vCPUs (AMD EPYC).", "r²SCAN+U single point with band energies (12 atoms, 448 k-points, bands at 10 k-points): 25 s on 4 vCPUs (AMD EPYC).", "Together these used 11 vCPU-minutes."]}}